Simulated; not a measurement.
{"series": "Al(CH3CH(CH2)CH3)3I* (CH3CH(CH2)CH3 is isobutyl, C4H9), on the clean faces of conductors", "what_changes": "the face", "about": "These values are gathered from the members' own records, and the series may have further members that aren't given here. A pair of members is compared in the methods that have both. The methods disagree on it if two put it in opposite orders, each by more than any stated margin, and it's otherwise too close to tell if one is within that margin. Signs are counted likewise. A percentage is null where the mean size is within the margin. Agreement between methods doesn't show that they're right.", "quantities": [{"quantity": "the energy of Al(solid) + 12 CH4(g) + HI(g) → Al(CH3CH(CH2)CH3)3I* + 11 H2(g), in eV", "methods_and_checks": ["Plane-wave PAW DFT. rev-vdW-DF2 made the structures and vibrations, from starts that learned potentials proposed, and r²SCAN+rVV10, optB88-vdW and RPBE are single points on those structures. optB88-vdW is close kin to rev-vdW-DF2, so their agreement shows little, and RPBE has no dispersion, so it binds large fragments too weakly. A star marks what is adsorbed. Each fragment is alone in its cell on a clean face, where a film that grows is crowded and rough. Energies are electronic, with no zero-point energy unless they say so. Against 9 binding energies of H, O and small molecules on Ru, Rh and Ir, derived from measurements, the mean absolute error was 0.33 eV (29% of the mean size) in rev-vdW-DF2, 0.49 (43%) in r²SCAN+rVV10, 0.33 (29%) in optB88-vdW and 0.29 (25%) in RPBE. In rev-vdW-DF2, all of them were too strong. RPBE's error is mostly that of NH₃ and two alkanes, which it binds too weakly or not at all. In rev-vdW-DF2, 7 differences between them of over 0.2 eV (0.61 on average) were 25% off, and 100% had the right sign. So rev-vdW-DF2 missed our pass mark (0.2 eV and 25%, with differences under 50% off and 85% right in sign). Trends between faces are barely tested. No measured case had a halogen, a precursor or a large ligand, or was on Mo or a compound. In all 26 whole reactions that were checked against tabulated enthalpies (of metal halides, carbonyls and RuO₄), all four methods put the way from the gaseous precursor to the film too far uphill, by a mean 1.6 to 1.9 eV a molecule (47% to 57% of the mean size). Their spread doesn't show this error, and how it's shared among the steps is unknown."], "members": [{"member": "Al₃Sc(111)", "rev-vdW-DF2": 4.71, "r²SCAN+rVV10": 5.61, "optB88-vdW": 4.25, "RPBE": 8.71}, {"member": "Al₃Ta(110)", "rev-vdW-DF2": 4.89, "r²SCAN+rVV10": 5.78, "optB88-vdW": 4.41, "RPBE": 8.48}, {"member": "Al₃Ti(110)", "rev-vdW-DF2": 5.23, "r²SCAN+rVV10": 6.16, "optB88-vdW": 4.74, "RPBE": 8.78}, {"member": "D0₂₃-ZrAl₃(110)", "rev-vdW-DF2": 4.82, "r²SCAN+rVV10": 5.71, "optB88-vdW": 4.37, "RPBE": 8.39}, {"member": "γ-TiAl(110)", "rev-vdW-DF2": 5.2, "r²SCAN+rVV10": 6.07, "optB88-vdW": 4.73, "RPBE": 8.72}, {"member": "η₂-CuAl(001)", "rev-vdW-DF2": 4.68, "r²SCAN+rVV10": 5.45, "optB88-vdW": 4.18, "RPBE": 8.4}, {"member": "θ-CuAl₂(001)", "rev-vdW-DF2": 4.83, "r²SCAN+rVV10": 5.75, "optB88-vdW": 4.32, "RPBE": 8.58}, {"member": "θ-CuAl₂(101)", "rev-vdW-DF2": 5.2, "r²SCAN+rVV10": 5.97, "optB88-vdW": 4.72, "RPBE": 8.87}], "agreement": {"margin": 0.05, "all methods but RPBE": {"on_each_member's_sign": {"agree": 8, "disagree": 0}, "on_each_pair's_order": {"agree": 21, "disagree": 0, "too_close_to_tell": 7}}, "all methods": {"on_each_member's_sign": {"agree": 8, "disagree": 0}, "on_each_pair's_order": {"agree": 16, "disagree": 6, "too_close_to_tell": 6}}, "r²SCAN+rVV10 against rev-vdW-DF2": {"on_each_member's_sign": {"agree": 8, "disagree": 0}, "on_each_pair's_order": {"agree": 22, "disagree": 0, "too_close_to_tell": 6}, "mean_difference": 0.868, "mean_absolute_difference_as_percent_of_the_mean_size": 17.5, "mean_absolute_difference_in_changes_between_members_as_percent_of_their_mean_size": 26.1}, "optB88-vdW against rev-vdW-DF2": {"on_each_member's_sign": {"agree": 8, "disagree": 0}, "on_each_pair's_order": {"agree": 22, "disagree": 0, "too_close_to_tell": 6}, "mean_difference": -0.48, "mean_absolute_difference_as_percent_of_the_mean_size": 9.7, "mean_absolute_difference_in_changes_between_members_as_percent_of_their_mean_size": 9.1}, "RPBE against rev-vdW-DF2": {"on_each_member's_sign": {"agree": 8, "disagree": 0}, "on_each_pair's_order": {"agree": 17, "disagree": 4, "too_close_to_tell": 7}, "mean_difference": 3.67, "mean_absolute_difference_as_percent_of_the_mean_size": 74.2, "mean_absolute_difference_in_changes_between_members_as_percent_of_their_mean_size": 65.2}}}]}